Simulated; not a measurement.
{"film": "ZrAl3", "face": "D0₂₃-ZrAl₃(110)", "precursor": "ZrCl4", "co_reactants": ["Al(CH3)3"], "about": "A calculated cycle of thermal atomic layer deposition (ALD), in growth on one face of the film itself, so it says nothing of nucleation on another material. Its values are calculated, and use a measurement only where they say so. The precursor and the process may never have been tried, and volatility wasn't calculated. * marks an adsorbed species, (g) a gas and (s) a solid. Formulas show which atoms are joined, and no multiple bonds.", "caveat": "In rev-vdW-DF2's tests of this slab with Cl, CO and an adatom, a finer k-mesh than the energies' moved an energy of adsorption by up to 0.03 eV (1.9%), a wider cell (where the site was the same) by 0.01 eV (0.7%), and more held layers by 0.05 eV (3.6%), where the percentages are of those energies' mean size. The film is taken to be this form of the crystal, though it may grow in another, or be amorphous.", "series": ["Thermal ALD on D0₂₃-ZrAl₃(110) with Al(CH3)3, in which the metal's precursor changes", "Thermal ALD on D0₂₃-ZrAl₃(110) from ZrCl4, in which the co-reactant changes", "Thermal ALD from ZrCl4 and Al(CH3)3, in which the film or its face changes"], "conditions": "Single Al(CH3)3 units are in equilibrium with larger molecules, which are taken to land as such units with no barrier.", "method": {"slab": "The slab was cut from the crystal at rev-vdW-DF2's lattice (a = 4.007, c = 17.296 Å), and is 8.6 Å thick, with its lowest 57% of atoms held and Al outermost. In rev-vdW-DF2 it had the lowest surface energy of 26 endings of 5 low-index faces that aren't polar, each in its smallest cell, at chemical potentials midway between those of the film's equilibria with its two neighbouring solids.", "dft": "Plane-wave PAW DFT in our DFT code. Each adsorbed fragment and each step was calculated alone on a slab about 11 to 14 Å wide. Learned potentials proposed poses and paths, and rev-vdW-DF2 gave the structures and the adsorbates' harmonic vibrations. r²SCAN+rVV10, optB88-vdW and RPBE are single points on those. optB88-vdW is close kin to rev-vdW-DF2, so their agreement shows little. RPBE has no dispersion, and can leave a molecule unbound on those structures, which acts as a false barrier to its landing, so its kinetics means little for bulky precursors.", "network": "The steps were listed by rule: the loss of each ligand, the scissions of small fragments, chosen transfers of H and of ligands, and the ways to volatile products. A step outside that list may be faster. A metal complex or silane that any of our cycles doses is taken only in the pose in which it lands, even where a step makes it on the face. Some have a form that is lower by 0.2 to about 2 eV, so such a step can be far too slow. No step here joins C* to C2*, which can matter. The co-reactant by itself runs on all this cycle's steps, which depend on the precursor's ligands, so its own deposit, and whether growth counts as self-limited, can differ greatly between cycles on one face.", "rates": "Harmonic transition-state theory, on the adsorbates' own modes less a saddle's lowest, with those under 50 cm⁻¹ raised to that, and ideal gases with their full entropy. There's no tunnelling, and equivalent paths count once. Diffusion and a molecule's landing in its adsorbed state are assumed to have no barrier. An atom joins or leaves a solid, with no barrier, as a bare adatom. On a flat face a lone one usually lies well above the solid, so the last ligand may leave more easily at a real step or island. A metal atom can also do so with one of the face's O, as at a kink, and in a further run with one halogen. Either can give etching, which may or may not be real. Where DFT's layers of a compound film's own elements, or of Al or Zn, gather into islands, atoms also pass straight between those and the solids, which can speed etching as well as growth, though a step's values are a lone adatom's. Other atoms first have to leave theirs.", "simulation": "Our own mean-field rate equations, with 15 sites a nm² and nothing fitted to measurements, ran from the clean face for up to 100 cycles. Residues can go on building up for thousands, so even a growth that isn't marked as still changing may later fall, or stop. By-products never return, one with a metal, Si or B but no C or H leaves no faster than its vapour pressure in that functional allows (where it isn't also a reactant, and the calculated solids and 100 Pa of O2 can make it up; RPBE's is often many powers of ten above the others', and can give false etching), and the face keeps its structure. In a cycle, residues stay on top and block the face, and a solid that their chemical potentials favour is only noted. The precursor was also run by itself, on the steps that all its cycles on this face share, and once more with its metal's carbides, nitrides, oxides and phosphides free to grow and one atomic layer of the film within reach. Any carbon of its own can also become graphite, with no barrier, in a third such run, and in no other. In those three its own O, and its N except on a nitride, are crowded as its other fragments are. No other solid has a surface of its own, so the model can miss the growth of an oxide that ends a real window. The cycles ended sooner only where they repeated exactly, or were very slow to integrate. Any others are marked as still changing if their deposit varied by over 5% plus 0.005 atoms a nm² in the last 30, unless they swing. A swing's mean can depend on the time steps. The metal and each calculated compound of the film's two elements can grow, with no barrier to nucleation or to mixing, though a bare metal atom reaches a compound only through its pure solid, and one atomic layer of the earlier film can react in each cycle, or in the whole of a reactant's run by itself. Many windows rest on that depth. Bare foreign adatoms that are under 1e-20 a site name no solid, unless the face also holds islands of them, or bare carbon chains.", "crowding": "A fragment's binding weakens as in DFT's layers of it, or of one with the same two or more atoms other than H, and steeply beyond the densest, which a small cell can make too sharp for a large ligand. Any other, and NH3, is raised by the layer's spreading pressure times its van der Waals footprint, and if it's volatile by at most its binding. Any attraction in DFT's layers is left out, unless single atoms gather into islands. A gas with a calculated vapour pressure counts as volatile above 1e-4 Pa, a sharp switch that can itself start or stop the growth. Only this cycle's own layers lend their curves, so another cycle on this face may crowd the same fragment differently. A molecule that may lie on top of the layer takes almost no room, so one that evaporates slowly can pile up past a layer. A metal complex's saddle is raised as its reactants are, and any other by the mean of its two sides. There are no hydrogen bonds between unlike species, so NH3 and H2O are hindered too much. In 5678 of our rev-vdW-DF2 calculations of a fragment or a saddle in a layer of another, made after this rule was chosen, the mean rise was 0.52 eV, and 0.80 eV by this rule, whose mean error was 0.50 eV (77% of the rises' mean size). 40% of those layers were of O, CO, Cl or F, and 75% on pure metals. A full layer can jam, since a step's products need their whole size in it, which can give a false lack of growth. Growth can be very sensitive to those sizes: making one residue 7% smaller cut one cycle's a hundredfold, and giving fragments that differ only in H their own sizes, in place of one, moved some onsets by over 200 K, in several functionals alike. The model also assumes that H crowds only H, that bare metal atoms crowd only each other, that a co-reactant's own O, N, halogen, Si, B, Al or Zn species crowd only each other (but for O beside a halide or oxide precursor), and that all the rest crowd each other. In DFT's layers those groups do crowd each other. The assumption stands in for a real layer's defects and for reactions on top of it, so the groups' amounts can add up to more than a real face holds. One further run has a single group."}, "checks_against_measurements": ["This model missed our pass mark against published processes (70% of each outcome right, and temperatures within 50 K, better than guessing their median and 75% in order). So did an earlier version, whose cases guided its changes. It ran at its own doses, on flat faces, and is fitted to no case, but wasn't built blind to any. Growth counted, self-limited or not, at any temperature that the paper tried, unless one foreign solid stayed favoured. The figures are rev-vdW-DF2's. Its new cases are too few for a pass. Of 6 processes that grew the metal, it grew it in 3, but all of those are just old cases with one more dose. In 6 that grew an oxide or a nitride, it grew no metal, but nothing else either. For 7 precursors, its temperatures of decomposition were a mean 219 K from the published ones (42% of the absolute temperature; +162 K with its sign), or 120 K (23%; +40 K) if their carbon can become graphite, against 85 K for guessing their median. Many of the published ones are only upper bounds, and one is disputed. On the old cases, which are no test of the changes, it grew the metal in 19 of the 24 that did (RPBE in 4, and rev-vdW-DF2 in 2 if every adsorbate crowds every other), and wrongly in 3 of the 11 that didn't. It was off by 78 K (16%; +58 K) in 18 lowest reported temperatures of growth, against 47 K for guessing, and by 267 K (50%; +255 K) in 8 of decomposition, or 126 K (24%; +37 K) with graphite, against 86 K. Temperatures outside 50 to 650 °C count as those ends, and without graphite 9 of the 15 precursors didn't decompose below 650 °C. Most of the processes that grew the metal burn the ligands of Ru, Rh or Ir, and none confirms the model's growth from a chloride, or of a silicide or an aluminide.", "The model also missed our pass mark on published processes for Co, Cu, Ni, Pt, W and four nitrides, with no silicide or aluminide among them. They were listed beforehand, but the model was then changed after runs on closely related cycles, and a few weren't calculated. In rev-vdW-DF2 it grew the metal in 13 of 15 that did (7 if every adsorbate crowds every other, and 4 in RPBE), though two of those were only a Cu precursor's own decomposition. The count stayed at 13 until more of nitrogen's steps were added, which made it 14, but that came after these results had been seen, so the gain is no test. It grew the metal in just 2 of 12 more that had been set aside as poorer tests. It grew a conducting nitride in 2 of 10 that did, and only from 450 °C. Of 28 that gave an oxide, another nitride or nothing, it wrongly grew the conductor in 11 (4 with that crowding), and nothing in 14. With O₂ or O₃ as the only co-reactant, all 12 processes of Co, Cu, Ni and W really gave oxides, but it gave the metal in 7. It was off by a mean 122 K (23% of the absolute temperature; +89 K with its sign) in 11 lowest reported temperatures of growth, most of all on the nitrides, against 79 K for guessing their median. In 11 temperatures of decomposition, many only bounds and none on Cu or Ni, it was off by 264 K (51%; +264 K), or 135 K (26%; +84 K) with graphite, against 66 K. Those figures count as 650 °C the 2 that didn't grow below that, and the 7 that didn't decompose (1 with graphite).", "Against the tabulated enthalpies of 26 whole reactions of 12 precursors (halides, carbonyls and RuO₄), for each molecule of precursor, the mean absolute error was 1.57 eV (47% of the mean size) in rev-vdW-DF2, 1.59 (47%) in r²SCAN+rVV10, 1.94 (57%) in optB88-vdW and 1.76 (52%) in RPBE. Every one was too far uphill in every method, so the methods' spread doesn't show this error. VASP repeated three of them in all but RPBE, and was a further 0.05 to 0.36 eV uphill (2% to 13% of the error). In rev-vdW-DF2, 93 differences between them of over 0.3 eV (5.1 on average) were 15% off, and 95% had the right sign. So rev-vdW-DF2 missed our pass mark (0.5 eV and 15%). For 3 that burn two precursors' ligands, the mean absolute error was 5.53 eV (8.9% of the mean size) in rev-vdW-DF2, 4.46 (7.1%) in r²SCAN+rVV10, 5.67 (9.1%) in optB88-vdW and 4.88 (7.8%) in RPBE. So rev-vdW-DF2 missed our pass mark (the same).", "Against 15 barriers of small molecules on Ru, Rh, Ir and NiAl, derived from measurements (three are those of functionals that match molecular beams, one of them RPBE), the mean absolute error was 0.41 eV (46% of the mean size) in rev-vdW-DF2, 0.50 (55%) in r²SCAN+rVV10, 0.35 (39%) in optB88-vdW and 0.16 (18%) in RPBE. On average rev-vdW-DF2 put the 7 from the gas 0.56 eV (77%) too low, the 5 splittings on the surface 0.29 eV (31%) too low and the 3 recombinations 0.28 eV (22%) too high. In rev-vdW-DF2, 29 differences between them of over 0.2 eV (0.87 on average) were 58% off, and 86% had the right sign. So rev-vdW-DF2 missed our pass mark (0.2 eV and 25%, with differences under 50% off and 85% right in sign). RPBE met it. Trends between faces are barely tested. No measured case had a halogen, a precursor or a large ligand, or was on Mo or a silicide.", "Against 9 binding energies of H, O and small molecules on Ru, Rh and Ir, derived from measurements, the mean absolute error was 0.33 eV (29% of the mean size) in rev-vdW-DF2, 0.49 (43%) in r²SCAN+rVV10, 0.33 (29%) in optB88-vdW and 0.29 (25%) in RPBE. In rev-vdW-DF2, all of them were too strong. RPBE's error is mostly that of NH₃ and two alkanes, which it binds too weakly or not at all. So rev-vdW-DF2 missed our pass mark (0.2 eV and 25%, with differences under 50% off and 85% right in sign). Trends between faces are barely tested. No measured case had a halogen, a precursor or a large ligand, or was on Mo or a compound."], "this_network": {"fragments": 38, "steps": {"with a saddle": 54, "with no saddle on their lowest proposed path": 2, "with an estimated top": 2, "dropped, since a fragment of theirs falls apart by itself": 1}, "layers": 11}, "how_steps_are_given": "All are for the bare face, and count from reactants that lie apart, so crowding changes them. A rate is the constant times each reactant's coverage, and a landing's is for one site at its dose's pressure. The lists of fastest steps rank only scissions, chosen transfers and desorption, and not additions or most other reverse steps, which may be faster.", "cycle": {"simulation": "rev-vdW-DF2's at 275 °C", "outcome": "growth, with solid ZrC favoured; the co-reactant by itself, from the clean face, goes on depositing its own metal", "its last cycle's balance for each Zr atom, to two figures, without traces but with side reactions, which an endless supply of gas can make huge": "ZrCl4(g) + 6.9 Al(CH3)3(g) → ZrAl3(s) + 3.9 Al(CH3)2Cl(g) + 6.2 C2H2(g) + 12 H2(g) + 0.43 CH3(g) + 0.077 CH4(g)", "route": "One closed route along that cycle's net flows, for one unit of ZrAl3. Others run beside it, so its net reaction needn't be the balance.", "net": {"reaction": "ZrCl4(g) + 7 Al(CH3)3(g) → ZrAl3(s) + 4 Al(CH3)2Cl(g) + 13/2 C2H2(g) + 13 H2(g)", "electronic energy, and free energy at 200, 300 and 400 °C with each gas at 1 bar, in eV": {"rev-vdW-DF2": [19.31, 8.47, 6.72, 4.94], "r²SCAN+rVV10": [21.24, 10.4, 8.65, 6.87], "optB88-vdW": [19.55, 8.71, 6.96, 5.18], "RPBE": [19.33, 8.49, 6.74, 4.97]}}, "doses": [{"dose": "ZrCl4", "sum": "ZrCl4(g) + 10/3 Al* → ZrAl2(s) + 4/3 AlCl3*", "steps": [{"step": "ZrCl4(g) → ZrCl4*", "rev-vdW-DF2": [-2.44, 0.0, 3.7, 3.7, 3.6], "r²SCAN+rVV10": [-2.6, 0.0, 3.7, 3.7, 3.6], "optB88-vdW": [-2.44, 0.0, 3.7, 3.7, 3.6], "RPBE": [-1.11, 0.0, 3.7, 3.7, 3.6]}, {"step": "ZrCl4* → ZrCl3* + Cl*", "rev-vdW-DF2": [0.47, 0.97, 3.2, 5.0, 6.2], "r²SCAN+rVV10": [0.55, 1.13, 1.5, 3.6, 5.1], "optB88-vdW": [0.49, 0.95, 3.4, 5.1, 6.4], "RPBE": [0.35, 0.81, 4.9, 6.4, 7.5], "bonds_at_the_saddle": "Zr–Cl 5.70 Å", "log10_prefactor": 13.5}, {"step": "ZrCl3* → ZrCl2* + Cl*", "rev-vdW-DF2": [-0.16, 0.39, 8.4, 9.1, 9.6], "r²SCAN+rVV10": [-0.21, 0.43, 8.0, 8.8, 9.3], "optB88-vdW": [-0.16, 0.39, 8.4, 9.2, 9.7], "RPBE": [-0.35, 0.36, 8.7, 9.4, 9.8], "bonds_at_the_saddle": "Zr–Cl 3.37 Å", "log10_prefactor": 12.5}, {"step": "ZrCl2* → ZrCl* + Cl*", "rev-vdW-DF2": [0.1, 0.7, 5.1, 6.4, 7.3], "r²SCAN+rVV10": [0.11, 0.77, 4.4, 5.8, 6.8], "optB88-vdW": [0.1, 0.69, 5.2, 6.5, 7.4], "RPBE": [0.0, 0.65, 5.7, 6.9, 7.7], "bonds_at_the_saddle": "Zr–Cl 3.36 Å", "log10_prefactor": 12.6}, {"step": "ZrCl* → Zr* + Cl*", "rev-vdW-DF2": [0.76, 1.24, -0.8, 1.5, 3.1], "r²SCAN+rVV10": [0.78, 1.34, -1.9, 0.6, 2.3], "optB88-vdW": [0.79, 1.25, -0.9, 1.4, 3.0], "RPBE": [0.86, 1.34, -1.9, 0.6, 2.4], "bonds_at_the_saddle": "Zr–Cl 3.53 Å", "log10_prefactor": 12.4}, {"step": "Zr* → Zr(s)", "reaction_energy_eV": {"rev-vdW-DF2": -0.55, "r²SCAN+rVV10": -0.43, "optB88-vdW": -0.56, "RPBE": -0.34}}, {"step": "1/3 Zr(s) + Al* → 1/3 ZrAl3(s)", "times": "3", "reaction_energy_eV": {"rev-vdW-DF2": -0.68, "r²SCAN+rVV10": -0.76, "optB88-vdW": -0.66, "RPBE": -0.64}}, {"step": "ZrAl3(s) → ZrAl2(s) + Al*", "reaction_energy_eV": {"rev-vdW-DF2": 0.38, "r²SCAN+rVV10": 0.33, "optB88-vdW": 0.37, "RPBE": 0.32}}, {"step": "Al* + Cl* → AlCl*", "times": "4/3", "rev-vdW-DF2": [0.34, 0.62, 6.2, 7.3, 8.1], "r²SCAN+rVV10": [0.29, 0.7, 5.2, 6.5, 7.5], "optB88-vdW": [0.33, 0.59, 6.4, 7.5, 8.3], "RPBE": [0.24, 0.61, 6.2, 7.4, 8.2], "bonds_at_the_saddle": "Al–Cl 2.81 Å", "log10_prefactor": 12.7}, {"step": "AlCl* + Cl* → AlCl2*", "times": "4/3", "rev-vdW-DF2": [-0.1, 0.17, 10.8, 11.2, 11.4], "r²SCAN+rVV10": [-0.02, 0.27, 9.8, 10.3, 10.6], "optB88-vdW": [-0.12, 0.15, 11.0, 11.3, 11.5], "RPBE": [-0.02, 0.21, 10.3, 10.8, 11.0], "bonds_at_the_saddle": "Al–Cl 3.08 Å", "log10_prefactor": 12.6}, {"step": "AlCl2* + Cl* → AlCl3*", "times": "4/3", "rev-vdW-DF2": [0.02, 0.16, 10.7, 11.0, 11.2], "r²SCAN+rVV10": [-0.03, 0.16, 10.6, 10.9, 11.1], "optB88-vdW": [-0.02, 0.15, 10.8, 11.1, 11.3], "RPBE": [0.08, 0.23, 9.9, 10.3, 10.6], "bonds_at_the_saddle": "Al–Cl 2.97 Å", "log10_prefactor": 12.4}]}, {"dose": "Al(CH3)3", "sum": "ZrAl2(s) + 7 Al(CH3)3(g) + 4/3 AlCl3* → ZrAl3(s) + 4 Al(CH3)2Cl(g) + 10/3 Al* + 13/2 C2H2(g) + 13 H2(g)", "steps": [{"step": "Al(CH3)3(g) → Al(CH3)3*", "times": "7", "rev-vdW-DF2": [-1.23, 0.0, 5.0, 4.9, 4.9], "r²SCAN+rVV10": [-1.44, 0.0, 5.0, 4.9, 4.9], "optB88-vdW": [-1.17, 0.0, 5.0, 4.9, 4.9], "RPBE": [-0.35, 0.0, 2.8, 2.4, 2.1]}, {"step": "Al(CH3)3* → Al(CH3)2* + CH3*, with no saddle by assumption", "times": "7", "note": "Many starts of Al(CH3)3* fell apart as they relaxed on the learned potential PET-MAD, so the simulation lets it split and rejoin with no saddle, beside any path that has one. DFT didn't test that.", "reaction_energy_eV": {"rev-vdW-DF2": 0.03, "r²SCAN+rVV10": 0.13, "optB88-vdW": 0.02, "RPBE": -0.11}}, {"step": "AlCl3* → AlCl2* + Cl*", "times": "4/3", "rev-vdW-DF2": [-0.02, 0.14, 11.3, 11.6, 11.8], "r²SCAN+rVV10": [0.03, 0.19, 10.8, 11.2, 11.4], "optB88-vdW": [0.02, 0.16, 11.1, 11.4, 11.6], "RPBE": [-0.08, 0.15, 11.2, 11.5, 11.7], "bonds_at_the_saddle": "Al–Cl 2.97 Å", "log10_prefactor": 12.8}, {"step": "Al(CH3)2* → Al(CH3)* + CH3*", "times": "7", "rev-vdW-DF2": [-0.11, 0.01, 12.6, 12.7, 12.7], "r²SCAN+rVV10": [-0.11, 0.04, 12.3, 12.4, 12.4], "optB88-vdW": [-0.12, 0.0, 12.7, 12.7, 12.7], "RPBE": [-0.23, 0.0, 12.7, 12.7, 12.7], "bonds_at_the_saddle": "Al–C 2.52 Å", "log10_prefactor": 12.7}, {"step": "Al(CH3)* → Al* + CH3*", "times": "13/3", "rev-vdW-DF2": [0.13, 0.81, 3.8, 5.2, 6.2], "r²SCAN+rVV10": [0.23, 0.9, 2.8, 4.4, 5.5], "optB88-vdW": [0.11, 0.82, 3.6, 5.1, 6.1], "RPBE": [0.17, 0.91, 2.7, 4.3, 5.5], "bonds_at_the_saddle": "Al–C 2.36 Å", "log10_prefactor": 12.3}, {"step": "AlCl2* + CH3* → Al(CH3)Cl2*", "times": "4/3", "rev-vdW-DF2": [-0.34, 0.0, 11.8, 11.7, 11.7], "r²SCAN+rVV10": [-0.4, 0.0, 12.7, 12.5, 12.3], "optB88-vdW": [-0.34, 0.0, 11.6, 11.6, 11.6], "RPBE": [-0.23, 0.11, 10.4, 10.6, 10.7], "bonds_at_the_saddle": "Al–C 2.47 Å", "log10_prefactor": 11.7}, {"step": "Al(CH3)Cl2* → Al(CH3)Cl* + Cl*", "times": "4/3", "rev-vdW-DF2": [0.0, 0.13, 11.5, 11.7, 11.9], "r²SCAN+rVV10": [0.01, 0.17, 11.1, 11.4, 11.6], "optB88-vdW": [0.04, 0.14, 11.4, 11.7, 11.8], "RPBE": [-0.07, 0.12, 11.6, 11.8, 12.0], "bonds_at_the_saddle": "Al–Cl 3.16 Å", "log10_prefactor": 12.9}, {"step": "Al(CH3)* + Cl* → Al(CH3)Cl*", "times": "8/3", "rev-vdW-DF2": [0.05, 0.17, 10.9, 11.2, 11.4], "r²SCAN+rVV10": [0.11, 0.27, 9.8, 10.3, 10.7], "optB88-vdW": [0.01, 0.14, 11.2, 11.4, 11.6], "RPBE": [0.1, 0.21, 10.5, 10.8, 11.1], "bonds_at_the_saddle": "Al–Cl 3.12 Å", "log10_prefactor": 12.7}, {"step": "Al(CH3)Cl* + CH3* → Al(CH3)2Cl*", "times": "4", "note": "Its lowest proposed path had no saddle. Any further barrier is the height of a pose on that path over the lowest one.", "rev-vdW-DF2": [0.04, 0.04, 11.5, 11.6, 11.7], "r²SCAN+rVV10": [-0.04, 0.0, 12.3, 12.3, 12.2], "optB88-vdW": [0.05, 0.05, 11.3, 11.5, 11.6], "RPBE": [0.2, 0.2, 9.8, 10.2, 10.5], "log10_prefactor": 12.0}, {"step": "Al(CH3)2Cl* → Al(CH3)2Cl(g)", "times": "4", "rev-vdW-DF2": [1.46, 1.46, 3.0, 5.5, 7.3], "r²SCAN+rVV10": [1.62, 1.62, 1.3, 4.1, 6.1], "optB88-vdW": [1.42, 1.42, 3.4, 5.8, 7.6], "RPBE": [0.6, 0.6, 12.1, 13.1, 13.1], "log10_prefactor": 18.3}, {"step": "ZrAl2(s) + Al* → ZrAl3(s)", "reaction_energy_eV": {"rev-vdW-DF2": -0.38, "r²SCAN+rVV10": -0.33, "optB88-vdW": -0.37, "RPBE": -0.32}}, {"step": "CH3* → CH2* + H*", "times": "13", "rev-vdW-DF2": [-0.19, 1.27, -0.1, 2.0, 3.5], "r²SCAN+rVV10": [-0.21, 1.28, -0.2, 1.9, 3.4], "optB88-vdW": [-0.19, 1.35, -0.9, 1.3, 2.9], "RPBE": [-0.04, 1.44, -1.8, 0.6, 2.3], "bonds_at_the_saddle": "C–H 1.62 Å", "log10_prefactor": 13.2}, {"step": "CH2* → CH* + H*", "times": "13", "rev-vdW-DF2": [0.4, 1.18, 2.0, 3.9, 5.3], "r²SCAN+rVV10": [0.32, 1.28, 0.9, 3.1, 4.6], "optB88-vdW": [0.4, 1.22, 1.6, 3.6, 5.0], "RPBE": [0.58, 1.36, 0.1, 2.4, 4.0], "bonds_at_the_saddle": "C–H 1.75 Å", "log10_prefactor": 14.3}, {"step": "2 CH* → C2H2*", "times": "13/2", "rev-vdW-DF2": [-0.13, 0.97, 2.0, 3.8, 5.0], "r²SCAN+rVV10": [-0.02, 1.27, -1.2, 1.1, 2.8], "optB88-vdW": [-0.02, 1.03, 1.3, 3.3, 4.6], "RPBE": [-0.18, 0.96, 2.1, 3.9, 5.1], "bonds_at_the_saddle": "C–C 2.19 Å", "log10_prefactor": 12.3}, {"step": "C2H2* → C2H2(g)", "times": "13/2", "rev-vdW-DF2": [2.53, 2.53, -9.3, -4.7, -1.4], "r²SCAN+rVV10": [2.78, 2.78, -12.0, -6.9, -3.3], "optB88-vdW": [2.47, 2.47, -8.7, -4.2, -1.0], "RPBE": [1.86, 1.86, -2.1, 1.2, 3.6], "log10_prefactor": 17.6}, {"step": "2 H* → H2*", "times": "13", "note": "Its top is the highest of several saddles.", "rev-vdW-DF2": [0.5, 1.0, 2.9, 4.7, 6.0], "r²SCAN+rVV10": [0.6, 1.1, 1.8, 3.8, 5.2], "optB88-vdW": [0.48, 1.07, 2.1, 4.1, 5.5], "RPBE": [0.38, 1.03, 2.6, 4.5, 5.8], "bonds_at_the_saddle": "H–H 1.08 Å", "log10_prefactor": 13.5}, {"step": "H2* → H2(g)", "times": "13", "rev-vdW-DF2": [0.06, 0.06, 11.4, 11.4, 11.3], "r²SCAN+rVV10": [0.05, 0.05, 11.5, 11.4, 11.4], "optB88-vdW": [0.07, 0.07, 11.3, 11.3, 11.2], "RPBE": [-0.01, 0.0, 12.1, 11.9, 11.8], "log10_prefactor": 11.9}]}]}, "competing_reactions": {"fastest_steps_of_each_reactant_and_ligand": {"ZrCl4*": [{"step": "ZrCl4* + Al(CH3)2* → Al(CH3)2Cl* + ZrCl3*", "rev-vdW-DF2": [0.45, 0.84, 3.7, 5.3, 6.4], "r²SCAN+rVV10": [0.51, 0.95, 2.6, 4.3, 5.6], "optB88-vdW": [0.44, 0.82, 4.0, 5.5, 6.5], "RPBE": [0.41, 0.94, 2.6, 4.4, 5.6], "bonds_at_the_saddle": "Zr–Cl 3.25 Å, Al–Cl 2.73 Å", "log10_prefactor": 12.7}, {"step": "ZrCl4* → ZrCl3* + Cl*", "values": "as above"}, {"step": "ZrCl4* + Al* → ZrCl3* + AlCl*", "note": "Its top is the highest of several saddles.", "rev-vdW-DF2": [0.82, 1.06, 1.4, 3.3, 4.7], "r²SCAN+rVV10": [0.84, 1.14, 0.4, 2.6, 4.1], "optB88-vdW": [0.82, 1.05, 1.5, 3.4, 4.8], "RPBE": [0.59, 0.99, 2.1, 3.9, 5.2], "bonds_at_the_saddle": "Zr–Cl 3.28 Å, Cl–Al 2.17 Å", "log10_prefactor": 12.6}, {"step": "ZrCl4* → ZrCl4(g)", "rev-vdW-DF2": [2.44, 2.44, -7.7, -3.3, -0.3], "r²SCAN+rVV10": [2.6, 2.6, -9.4, -4.8, -1.6], "optB88-vdW": [2.44, 2.44, -7.7, -3.3, -0.3], "RPBE": [1.11, 1.11, 6.5, 8.4, 9.7], "log10_prefactor": 18.1}], "Al(CH3)3*": [{"step": "Al(CH3)3* → Al(CH3)2* + CH3*", "note": "In DFT further bonds parted beyond its top.", "rev-vdW-DF2": [0.03, 0.03, 12.6, 12.6, 12.7], "r²SCAN+rVV10": [0.13, 0.13, 12.4, 12.4, 12.5], "optB88-vdW": [0.02, 0.02, 12.6, 12.6, 12.7], "RPBE": [-0.11, 0.01, 12.7, 12.7, 12.7], "bonds_at_the_saddle": "Al–C 2.56 Å", "log10_prefactor": 12.9}, {"step": "Al(CH3)3* → Al(CH3)3(g)", "rev-vdW-DF2": [1.23, 1.23, 5.9, 8.0, 9.4], "r²SCAN+rVV10": [1.44, 1.44, 3.6, 6.1, 7.8], "optB88-vdW": [1.17, 1.17, 6.4, 8.4, 9.8], "RPBE": [0.35, 0.35, 13.0, 13.1, 13.1], "log10_prefactor": 18.8}, {"step": "ZrCl4* + Al(CH3)3* → Al(CH3)3Cl* + ZrCl3*", "rev-vdW-DF2": [1.17, 1.67, -4.0, -0.9, 1.3], "r²SCAN+rVV10": [1.39, 1.91, -6.5, -3.0, -0.5], "optB88-vdW": [1.04, 1.53, -2.5, 0.4, 2.4], "RPBE": [0.76, 1.58, -3.1, -0.1, 2.0], "bonds_at_the_saddle": "Zr–Cl 4.41 Å, Al–Cl 2.51 Å", "log10_prefactor": 13.8}], "CH3*": [{"step": "CH3* → CH2* + H*", "values": "as above"}, {"step": "CH3* → CH3(g)", "rev-vdW-DF2": [2.19, 2.19, -6.6, -2.8, -0.2], "r²SCAN+rVV10": [2.03, 2.03, -5.0, -1.5, 1.0], "optB88-vdW": [2.19, 2.19, -6.7, -2.8, -0.2], "RPBE": [1.84, 1.84, -3.0, 0.2, 2.4], "log10_prefactor": 16.4}]}, "the_precursor_alone": {"gases_given_off_less_taken_up_per_nm2": {"AlCl3(g)": 1.3, "ZrCl4(g)": -1.3, "AlCl(g)": 0.34}, "left_on_each_nm2": {"Cl*": 0.81}, "one_of_its_routes": "17/9 ZrAl3(s) + ZrCl4(g) → 13/9 Zr2Al3(s) + 4/3 AlCl3(g)", "steps": [{"step": "ZrCl4(g) → ZrCl4*", "values": "as above"}, {"step": "ZrCl4* → ZrCl3* + Cl*", "values": "as above"}, {"step": "ZrCl3* → ZrCl2* + Cl*", "values": "as above"}, {"step": "ZrCl2* → ZrCl* + Cl*", "values": "as above"}, {"step": "ZrCl* → Zr* + Cl*", "values": "as above"}, {"step": "Zr* → Zr(s)", "values": "as above"}, {"step": "2/3 ZrAl3(s) → 1/3 Zr2Al3(s) + Al*", "times": "17/6", "reaction_energy_eV": {"rev-vdW-DF2": 0.47, "r²SCAN+rVV10": 0.51, "optB88-vdW": 0.44, "RPBE": 0.42}}, {"step": "2/3 Zr(s) + Al* → 1/3 Zr2Al3(s)", "times": "3/2", "reaction_energy_eV": {"rev-vdW-DF2": -0.89, "r²SCAN+rVV10": -1.02, "optB88-vdW": -0.87, "RPBE": -0.86}}, {"step": "Al* + Cl* → AlCl*", "times": "4/3", "values": "as above"}, {"step": "AlCl* + Cl* → AlCl2*", "times": "4/3", "values": "as above"}, {"step": "AlCl2* + Cl* → AlCl3*", "times": "4/3", "values": "as above"}, {"step": "AlCl3* → AlCl3(g)", "times": "4/3", "rev-vdW-DF2": [2.21, 2.21, -6.4, -2.5, 0.3], "r²SCAN+rVV10": [2.31, 2.31, -7.4, -3.3, -0.4], "optB88-vdW": [2.2, 2.2, -6.2, -2.3, 0.4], "RPBE": [1.38, 1.38, 2.5, 4.9, 6.5], "log10_prefactor": 17.0}]}, "by_thermodynamics": {"ZrCl4": "none", "Al(CH3)3": {"reaction": "9/13 ZrAl3(s) + Al(CH3)3(g) → 10/13 Al4C3(s) + 9/13 ZrC(s) + 9/2 H2(g)", "electronic energy, and free energy at 200, 300 and 400 °C with each gas at 1 bar, in eV": {"rev-vdW-DF2": [0.05, -2.14, -2.42, -2.72], "r²SCAN+rVV10": [0.12, -2.06, -2.35, -2.65], "optB88-vdW": [-0.24, -2.43, -2.71, -3.01], "RPBE": [1.48, -0.71, -0.99, -1.29]}}}, "decomposition_in_the_gas": {"method": "Single points in Gaussian bases in our DFT code, on PBE0-D3(BJ) structures, for the single steps that a search with the learned potential OrbMol-v2 found likeliest. Saddles have transition-state theory's rates, and bonds that break without one a ceiling, from rejoining at every collision. Surfaces, chains and routes of several steps aren't counted, and can be far faster. Against 5 measured rates of silanes' and aluminium alkyls' eliminations at high pressure, the rates were off by a mean factor of 18.1 in ωB97M-V, 19.8 in PBE0-D3(BJ) and 86.0 in r²SCAN-D4. So ωB97M-V missed our pass mark (tenfold, with differences under 50% off and 85% right in sign). No transition metal's rate was checked, nor the slowing at low pressure. These rates aren't in the simulation.", "ZrCl4": {"fastest_at_400_°C": "ZrCl4 → ZrCl3 + Cl", "log10 of a ceiling on the calculated channels' forward rate per second at 200, 300 and 400 °C": {"ωB97M-V": [-35.0, -26.0, -19.9], "PBE0-D3(BJ)": [-35.0, -26.1, -19.9], "r²SCAN-D4": [-35.9, -26.8, -20.5], "ωB97M(2)": [-35.0, -26.0, -19.9], "CCSD(T)": [-34.6, -25.7, -19.7]}}, "Al(CH3)3": {"fastest_at_400_°C": "Al(CH3)3 → Al(CH3)2 + CH3", "log10 of a ceiling on the calculated channels' forward rate per second at 200, 300 and 400 °C": {"ωB97M-V": [-21.6, -14.8, -9.9], "PBE0-D3(BJ)": [-18.9, -12.6, -8.1], "r²SCAN-D4": [-17.6, -11.4, -7.1], "ωB97M(2)": [-21.1, -14.3, -9.6], "CCSD(T)": [-20.3, -13.7, -9.0]}}}}, "simulated_growth": {"about": "Simulated every 25 °C. Growth is the metal's atoms a nm² in the last cycle, and counts from 0.15. That deposit may then still be changing, by tenfold or more. What one reactant deposits otherwise is named at about that share, and etching is a net loss of the metal. Such rates assume an endless supply of gas. Self-limited growth needn't be saturated, since the cycle may clear the residues that stop a reactant by itself. A window is where growth is self-limited, the metal's share of the deposit is within 9 at.% of the film's, the precursor doesn't go on depositing with its residues, and no foreign solid is named. One is named only if it's favoured at the end of every dose (in unlimited growth, of the precursor's), among the elements and the incomplete set of compounds, nearly all binary, that were calculated. The face also has to hold over one atom a nm² of each of its foreign elements, even if only in whole ligands, so a solid may be favoured within a window too. Of several, the one that gains most for each of its atoms is named, though another may be more stable. All four functionals put every checked deposition from a halide, a carbonyl or RuO4 too far uphill, by about half of its enthalpy's mean size, so a lack of growth, or etching, may be false even where they agree.", "rev-vdW-DF2": {"Zr in a cycle": [0.005, 0, 0, 0.093, 0.87, 3.1, 5.3], "Al in a cycle": [-0.0052, 0, 0.014, 0.28, 2.6, 14, 110], "Zr from the precursor alone": [0, 0, 0, 0, 0, 0, 0], "atoms from Al(CH3)3 alone, in one dose after a long exposure of the clean face": [0, 0, 0, 0.084, 1.4, 15, 110], "at_250_°C_where_the_cycles_give_no_growth": {"left_on_each_nm2": {"C2H2*": 5.4, "CH2*": 0.33, "C*": 0.2, "C2*": 0.16}, "most_limiting_step": "CH3* → CH2* + H*, in the dose and purge of Al(CH3)3. Its barrier on the bare face is 1.27 eV. Made ten times faster both ways, it raises the growth a few cycles later from 0.093 to 0.28, the most of 13 tried that pile up no residue."}}, "r²SCAN+rVV10": {"°C": [100, 150, 200, 250, 300, 350, 400], "Zr in a cycle": [0, 0.011, 0.011, 0.036, 0.67, 2.1, 4.8], "Al in a cycle": [0, 0.0087, 0.024, 0.11, 2.0, 10, 90], "Zr from the precursor alone": [0, 0, 0, 0, 0, 0, 0], "atoms from Al(CH3)3 alone, in one dose after a long exposure of the clean face": [0, 0, 0, 0.05, 0.96, 11, 91], "still_changing_in_the_last_cycle": "175 °C", "at_275_°C_where_the_cycles_give_no_growth": {"left_on_each_nm2": {"C2H2*": 6.6, "Al*": 3.3, "Al(CH3)*": 1.3, "CH2*": 0.15}, "most_limiting_step": "C2H2* → C2H2(g), in the dose and purge of Al(CH3)3. Its barrier on the bare face is 2.78 eV. Made ten times faster both ways, it raises the growth a few cycles later from 0.15 to 0.36, the most of 18 tried that pile up no residue."}}, "optB88-vdW": {"°C": [100, 150, 200, 250, 300, 350, 400], "Zr in a cycle": [0, 0, 0, 0.074, 0.5, 2.0, 4.5], "Al in a cycle": [0, 0, 0.011, 0.15, 1.5, 6.2, 37], "Zr from the precursor alone": [0, 0, 0, -0.0052, 0, 0, 0], "atoms from Al(CH3)3 alone, in one dose after a long exposure of the clean face": [0, 0, 0, 0.031, 0.48, 5.1, 40], "still_changing_in_the_last_cycle": "150 °C", "earlier_cycles_that_did_grow_where_the_last_doesn't,_if_ten_or_more": {"150 °C": 22}, "at_250_°C_where_the_cycles_give_no_growth": {"left_on_each_nm2": {"C2H2*": 3.0, "C*": 2.9, "CH2*": 1.9, "C2*": 0.082}, "most_limiting_step": "C2H2* → C2H2(g), in the dose and purge of Al(CH3)3. Its barrier on the bare face is 2.47 eV. Made ten times faster both ways, it raises the growth a few cycles later from 0.074 to 0.17, the most of 13 tried that pile up no residue."}}, "RPBE": {"°C": [100, 150, 200, 250, 300, 350, 400], "Zr in a cycle": [0, 0.0062, 0.0056, 0.073, 0.64, 3.2, 4.7], "Al in a cycle": [0, -0.049, 0.015, 0.21, 1.9, 9.7, 44], "Zr from the precursor alone": [0, 0, 0, 0, 0, -0.0077, "etches all within reach"], "atoms from Al(CH3)3 alone, in one dose after a long exposure of the clean face": [0, 0, 0, 0.062, 0.84, 7.3, 49], "still_changing_in_the_last_cycle": "125 to 200 °C", "at_250_°C_where_the_cycles_give_no_growth": {"left_on_each_nm2": {"CH2*": 2.2, "CH*": 0.18, "Al*": 0.14}, "most_limiting_step": "ZrCl* → Zr* + Cl*, in the dose and purge of ZrCl4. Its barrier on the bare face is 1.34 eV. Made ten times faster both ways, it raises the growth a few cycles later from 0.073 to 0.18, the most of 14 tried that pile up no residue. It makes a bare adatom, which real growth may not need."}}, "rev-vdW-DF2, if every adsorbate crowds every other": {"50 to 100 °C": "no growth of ZrAl3", "125 to 225 °C": "no growth of ZrAl3, with solid ZrC favoured", "250 to 275 °C": "no growth of ZrAl3, with solid C favoured", "300 to 375 °C": "growth, with solid C favoured; the co-reactant by itself, from the clean face, goes on depositing its own metal", "400 °C": "growth, off the film's composition, with solid C favoured; a dose converts or removes nearly all of the main solid within reach, so the amounts may depend on that assumed depth; the co-reactant by itself, from the clean face, goes on depositing its own metal", "425 to 650 °C": "the cycles deposit an excess of the co-reactant's metal, off the film's composition, with solid C favoured; a dose converts or removes nearly all of the main solid within reach, so the amounts may depend on that assumed depth; the co-reactant by itself, from the clean face, goes on depositing its own metal"}, "rev-vdW-DF2, if a metal atom can join or leave the film with one halogen, as at a kink": {"50 to 250 °C": "no growth of ZrAl3, with solid ZrC favoured", "275 °C": "growth, with solid ZrC favoured; a dose converts or removes nearly all of the main solid within reach, so the amounts may depend on that assumed depth; the co-reactant by itself, from the clean face, goes on depositing its own metal", "300 to 350 °C": "growth, with solid C favoured; a dose converts or removes nearly all of the main solid within reach, so the amounts may depend on that assumed depth; the co-reactant by itself, from the clean face, goes on depositing its own metal", "375 °C": "growth, off the film's composition, with solid C favoured; a dose converts or removes nearly all of the main solid within reach, so the amounts may depend on that assumed depth; the co-reactant by itself, from the clean face, goes on depositing its own metal", "400 to 650 °C": "the cycles deposit an excess of the co-reactant's metal, off the film's composition, with solid C favoured; a dose converts or removes nearly all of the main solid within reach, so the amounts may depend on that assumed depth; the co-reactant by itself, from the clean face, goes on depositing its own metal"}}, "one_simulated_cycle": {"about": "Cycle 15 of rev-vdW-DF2's simulation at 275 °C, on each nm². Only the largest amounts are given.", "doses": [{"dose": "ZrCl4", "gases_given_off_less_taken_up": {"ZrCl4(g)": -0.33, "H2(g)": 0.32, "C2H2(g)": 0.16, "Al(CH3)Cl2(g)": 0.014}, "left_after_its_purge": {"C2H2*": 4.3, "C2*": 0.65, "C*": 0.58, "AlCl3*": 0.37, "CH2*": 0.28, "AlCl2*": 0.08}, "change_in_solids": {"ZrAl2(s)": 0.29}}, {"dose": "Al(CH3)3", "gases_given_off_less_taken_up": {"H2(g)": 3.8, "Al(CH3)3(g)": -2.3, "C2H2(g)": 1.9, "Al(CH3)2Cl(g)": 1.3, "CH3(g)": 0.14, "CH4(g)": 0.025}, "left_after_its_purge": {"C2H2*": 4.8, "Al*": 1.1, "C2*": 0.44, "C*": 0.36, "CH2*": 0.28}, "change_in_solids": {"ZrAl3(s)": 0.33, "ZrAl2(s)": -0.29}}]}, "simulated_window_up_to_400_°C": {"rev-vdW-DF2": "none", "r²SCAN+rVV10": "none", "optB88-vdW": "none", "RPBE": "none", "agreement": "No functional has one.", "rev-vdW-DF2, if every adsorbate crowds every other": "none", "rev-vdW-DF2, if a metal atom can join or leave the film with one halogen, as at a kink": "none", "self-limited growth, without the window's other conditions": {"rev-vdW-DF2": "none", "r²SCAN+rVV10": "none", "optB88-vdW": "275 °C", "RPBE": "none"}}}